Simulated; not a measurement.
{"material": "amorphous As₃₆Ge₂₄Te₄₀", "nominal_atomic_percent": {"As": 36.0, "Ge": 24.0, "Te": 40.0}, "how_its_cells_were_made": "A learned potential (a NEP) cooled 6 melts of about 100 atoms (starting temperature 1200 K) at 0.7 K/ps, under 0.3 GPa, and another, PET-MAD, annealed them. VASP, in r²SCAN+rVV10 without spin, then relaxed each glass's atoms and volume at 0 K. The melts were cooled under a load, which was chosen to bring six trial glasses near their measured densities. So fast a quench leaves more disorder than a real glass has, and the composition may really crystallise or unmix.", "cell": "Number 6 of 6. One cell's values scatter about the glass's.", "atoms_in_the_cell": {"As": 36, "Ge": 24, "Te": 40}, "structure": {"method": "A learned potential's quench, last relaxed in r²SCAN+rVV10 by our DFT code.", "cubic_cell_side_angstrom": 14.5, "positions_angstrom": {"As": [[13.75, 1.81, 14.16], [14.4, 7.37, 3.8], [9.34, 3.68, 7.4], [13.19, 2.59, 10.53], [4.66, 8.01, 0.25], [13.35, 4.39, 6.96], [4.77, 1.61, 0.5], [0.26, 3.29, 8.71], [12.9, 11.29, 8.94], [0.0, 3.47, 12.46], [10.85, 9.82, 11.27], [1.92, 13.17, 0.67], [10.67, 9.56, 13.75], [11.87, 12.4, 5.69], [1.16, 11.98, 10.25], [1.64, 6.81, 5.49], [3.9, 6.78, 12.7], [4.17, 13.74, 9.0], [8.88, 8.3, 11.08], [11.36, 4.65, 8.42], [11.01, 10.78, 7.38], [13.45, 8.94, 5.48], [7.67, 13.11, 7.37], [6.34, 1.41, 13.1], [1.95, 0.6, 11.74], [3.42, 2.47, 7.9], [13.77, 12.91, 11.62], [0.19, 14.0, 3.93], [2.94, 3.56, 14.45], [3.27, 13.05, 11.23], [2.04, 0.34, 2.4], [0.43, 11.51, 3.42], [11.29, 7.1, 8.08], [2.42, 3.01, 12.05], [12.62, 10.73, 3.97], [5.07, 4.17, 10.76]], "Ge": [[9.39, 11.8, 10.91], [1.14, 2.31, 1.16], [3.7, 4.74, 8.8], [0.39, 14.19, 13.48], [7.56, 14.3, 0.36], [7.09, 3.56, 9.27], [9.54, 6.2, 0.31], [3.85, 14.09, 13.89], [13.96, 12.38, 7.02], [2.39, 4.71, 4.39], [14.36, 0.45, 10.35], [10.44, 1.72, 6.37], [9.96, 6.42, 12.32], [10.51, 11.9, 0.04], [13.24, 6.55, 14.24], [8.11, 2.59, 2.98], [8.05, 3.03, 13.74], [7.78, 9.56, 1.71], [4.33, 11.79, 7.43], [4.19, 11.51, 2.08], [1.38, 11.5, 5.72], [9.76, 12.57, 8.53], [6.55, 13.52, 9.52], [5.97, 4.64, 5.67]], "Te": [[12.49, 6.44, 11.72], [8.59, 5.1, 5.33], [5.68, 12.26, 14.43], [4.8, 4.78, 3.33], [8.75, 7.38, 8.63], [2.34, 8.25, 3.43], [0.33, 4.13, 2.85], [13.11, 9.18, 0.18], [0.8, 14.41, 7.98], [9.65, 7.83, 2.33], [12.41, 0.01, 2.76], [7.0, 8.92, 13.78], [3.51, 8.44, 10.71], [11.22, 0.24, 8.42], [1.98, 2.54, 5.73], [7.85, 1.15, 10.24], [6.83, 11.45, 11.07], [4.84, 6.44, 7.18], [1.32, 6.09, 14.3], [9.94, 13.66, 12.69], [2.63, 9.85, 7.43], [7.2, 5.07, 0.57], [11.65, 4.73, 0.94], [11.29, 7.43, 5.48], [0.96, 9.58, 11.52], [6.08, 0.72, 2.66], [5.84, 2.3, 6.94], [8.89, 11.93, 2.11], [2.91, 9.9, 0.17], [9.79, 1.9, 0.88], [13.97, 8.92, 9.19], [9.31, 3.97, 11.61], [12.91, 12.58, 0.83], [6.07, 6.56, 11.12], [6.67, 10.73, 7.1], [3.43, 13.08, 5.33], [12.58, 2.6, 5.21], [1.3, 5.6, 9.45], [5.79, 9.64, 3.32], [8.93, 0.54, 4.64]]}}, "density": {"method": "The volume that VASP's r²SCAN+rVV10 gave after the learned potential's quench.", "known_error": "It was about 4% under the measured density in 32 chalcogenide glasses and films.", "g_per_cm3": 5.2}, "thermal_conductivity": {"method": "Calculated by the harmonic theory of Allen and Feldman, in r²SCAN+rVV10 without spin, by our plane-wave PAW DFT code. That relaxed the cell's atoms again at its volume, to 0.003 eV/Å, and found its force constants by perturbation theory, at 300 eV and Γ. They were interpolated to 4×4×4 wavevectors. The long-ranged forces of the Born charges are left out in this cell, where the filled and empty levels at that k-point, which may be a defect's, lie within 0.5 eV, and the levels there are smeared by 0.05 eV. A mode's diffusivity sums its couplings to the others by the heat flux, and we gave that sum's delta function a Gaussian's standard deviation of 0.37 meV, which is four spacings of the lower half of the modes. The modes have Bose–Einstein statistics, and the structure is frozen at every temperature. Anharmonicity, the long free paths of sound waves, any electrons' heat and a film's interfaces are left out.", "known_error": "It usually reads low, and it failed its check on changes. For about 35 chalcogenide glasses and films at room temperature, it gave a median of about 0.75 of the measured value, and 0.6 to 1.15 for eight in ten. Most bulk selenides read about 0.7, as did Ge₂Sb₂Te₅, the best-measured film, while one laboratory's films and two Te-rich glasses mostly read high. It followed the changes among bulk Ge–Ga–Se glasses, but among like tellurides it did worse than assuming none. Other temperatures are unchecked, and many such glasses soften or crystallise below 600 K.", "cautions": ["Some of these results are doubtful; see the notes after them."], "at_300_k_w_per_m_k": 0.145, "along_x_y_and_z_at_300_k_w_per_m_k": [0.165, 0.142, 0.129], "by_temperature_w_per_m_k": {"100 K": 0.134, "150 K": 0.141, "200 K": 0.143, "250 K": 0.145, "300 K": 0.145, "400 K": 0.146, "500 K": 0.147, "600 K": 0.147}, "notes_on_the_results": {"cautions": ["In this cell, some interpolated modes away from Γ are imaginary, and are left out."]}}, "run_times": ["r²SCAN+rVV10 relaxation, perturbation theory and Allen–Feldman sums in our DFT code (100 atoms): 1,136 s on 16 vCPUs (AMD EPYC)."]}